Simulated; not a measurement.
{"formula": "PrB2C2", "space_group": "P4/mbm", "property": "orbital make-up of the electronic states", "method": {"name": "r²SCAN, with Löwdin's projections of the states", "program": "our DFT code", "known_error": "In our tests on 61 crystals, our DFT code and VASP agreed within 0.05 eV on a centre and 1 point on a share nine times in ten, but another choice of orbitals often changes a share by 10 to 60% of itself, and typically moves a centre by 0.1 eV, or by 0.3 for an early metal's d and 0.7 for a metal's p."}, "notes": ["Our DFT code projects the states on free atoms' orbitals, made orthogonal by Löwdin's method, and our own script averages over energy, so counts and shares are approximate.", "A shell's centre is the mean energy of the middle 80% of its filled states, over all its element's atoms, and its marks are the means around their 10% and 90% points. Its count includes its share of the bonds, so a formally empty shell has one too.", "Energies are from the Fermi level, and states are counted down to −17 eV. A shell may have gaps between its marks, so its centre is a mean and needn't be a level. Weight in a distant band can pull a mark far out, and the centre too.", "Densities of states are of both spins, and are converged to about 5%, except beside narrow peaks and in dips. Those at the Fermi level are averaged over about 0.1 eV, so beside a steep edge they take in its tail.", "The rest of the states lies in shells that aren't named, such as most elements' outer s, or in no orbital, as between the atoms. Most metals' empty p shells aren't projected on, so their neighbours' counts and shares take in part of that weight.", "The d shell of Pr is wide enough to take in part of the neighbours' states, so its weight in the filled states and at the Fermi level can be too high.", "The remaining notes are on the crystal's structure and ground state.", "Pr is calculated as trivalent, with its 4f electrons held in the core, so their moment and levels are left out. Its PAW file is pslibrary's, regenerated with an added f projector that was set by agreement with VASP."], "values": {"filled_shells": {"Pr 5d": {"electrons_per_atom": 1.8, "centre_eV": -4.0, "lower_mark_eV": null, "upper_mark_eV": -0.4}, "B 2p": {"electrons_per_atom": 2.2, "centre_eV": null, "lower_mark_eV": null, "upper_mark_eV": -2.3}, "C 2p": {"electrons_per_atom": 3.3, "centre_eV": -5.13, "lower_mark_eV": -9.7, "upper_mark_eV": -2.4}}, "states_at_the_fermi_level_per_eV_per_atom": 0.19, "mean_states_per_eV_per_atom_in_ranges_from_the_fermi_level": {"−1.5 to 0 eV": 0.11, "−0.3 to 0 eV": 0.17, "0 to 0.3 eV": 0.2, "0 to 1.5 eV": 0.18}, "shares_at_the_fermi_level_percent": {"Pr 5d": 58, "B 2p": 22, "C 2p": 13, "the rest": 7}, "states_at_the_fermi_level_per_eV_per_atom_of_its_element": {"Pr 5d": 0.55, "B 2p": 0.11, "C 2p": 0.064}}, "structure": {"cell": {"a": 5.39, "c": 3.897}, "sites": [["Pr", "2a", 0, 0, 0], ["B", "4h", 0.138, 0.638, 0.5], ["C", "4h", 0.3393, 0.8393, 0.5]], "relaxed_in": "r²SCAN", "starting_structure": "a measured one from the Crystallography Open Database"}, "ground_state": {"method": "r²SCAN", "program": "our DFT code", "energy_above_hull_meV_per_atom": 0, "magnetic_order_without_4f_moments": "none"}, "notes_on_the_results": {"notes": ["Part of B 2p lies far down, among the s bands, which pull its lower mark down to −13.7 eV, and can pull its centre too, which comes out at −6.68 eV, so neither is given as a value.", "Part of Pr 5d lies far down, among the s bands, which pull its lower mark down to −11.7 eV, so that isn't given as a value.", "Within 1.5 eV of the Fermi level the density of states, per eV and atom and averaged over about 0.1 eV, is highest (0.21) at +0.55 eV. It stays above half of that from −0.88 to +0.88 eV. Within 1.5 eV of the Fermi level it is lowest (0.060) at the lower end of that range."]}, "run_times": {"this_property": ["Our DFT code, r²SCAN single point with density of states (10 atoms, 441 k-points, 2,448-point k-mesh for the density of states): 11 s on 16 vCPUs (AMD EPYC)."]}}